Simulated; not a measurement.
{"formula": "HfAuZn2", "space_group": "P4/mmm", "property": "electric field gradients and quadrupole couplings", "method": {"name": "r²SCAN", "program": "our DFT code", "known_error": "These runs use's own PAW data, which differ from the ground state's."}, "notes": ["The gradients are for atoms at rest. Vzz is the tensor's principal value of largest size. A coupling is the size of eQVzz/h, for the isotope's tabulated quadrupole moment Q (Stone, IAEA, INDC(NDS)-0833, 2021).", "Spin–orbit coupling is left out, which can move the gradients at and beside Hf and Au. In our tests it moved some heavy elements' by next to nothing, and Bi's in Bi₂Se₃ by over half."], "caution": "Some of these results are doubtful; see the notes after them.", "values": {"sites": {"Hf": {"Vzz_1e21_V_per_m2": 6.01, "asymmetry": 0.0, "isotope": "177Hf", "quadrupole_coupling_size_MHz": 490, "highest_NQR_line_MHz": 105}, "Au": {"Vzz_1e21_V_per_m2": 7.52, "asymmetry": 0.0, "Vzz_axis": "along c", "isotope": "197Au", "quadrupole_coupling_size_MHz": 99.4, "highest_NQR_line_MHz": 49.7}, "Zn": {"Vzz_1e21_V_per_m2": 4.08, "asymmetry": 0.01, "isotope": "67Zn", "quadrupole_coupling_size_MHz": 12.0, "highest_NQR_line_MHz": 3.61}}}, "structure": {"cell": {"a": 4.017, "c": 4.194}, "sites": [["Hf", "1a", 0, 0, 0], ["Au", "1c", 0.5, 0.5, 0], ["Zn", "2e", 0, 0.5, 0.5]], "relaxed_in": "r²SCAN", "starting_structure": "a calculated one from the Alexandria database"}, "ground_state": {"method": "r²SCAN", "program": "our DFT code", "energy_above_hull_meV_per_atom": 109, "magnetic_order": "none"}, "repeats": [{"of": "a calculation of field gradients", "report": ["Electric field gradients at Au, by VASP in r²SCAN, for the crystal at rest. Vzz is the tensor's principal value of largest size, in 10²¹ V/m², and η its asymmetry. C_Q is the size of eQVzz/h, for ¹⁹⁷Au, which has spin 3/2 and Q = +547 mb. Every atom is held where it was in our DFT code's calculation of the field gradients.", "Au: Vzz = +10.4 along c and η = 0, so ¹⁹⁷Au has C_Q = 138 MHz and its NQR line at 68.9 MHz.", "Vzz at other sites: Hf +6.89, Zn +3.78.", "Spin–orbit coupling is left out, which can move the gradients at and beside Hf and Au.", "The number of sites follows from the structure, which the repeat holds, so it isn't checked.", "In our repeats of about 150 crystals, VASP's gradients of over 10²¹ V/m² at Os to Hg differed in size from those of our DFT code by a median 19%, and were the larger four times in five."]}], "notes_on_the_results": {"notes": ["By Löwdin's projections in our DFT code, Au's d orbitals hold 9.59 electrons, and dxy + dx²−y² − (dxz + dyz)/2 − dz² is −0.10, with z along the axis of Vzz. These counts move charge from anions to cations, so they compare only between sites with like neighbours, and to about 0.03 electron. A positive imbalance makes Vzz more positive, but uneven p orbitals, which aren't counted, often outweigh it.", "The gradient at Au is less sure than the known error says. Those of linear gold(I) were 11 to 38% too small, and those of square-planar gold(III) up to 1.9 mm/s off, most of all where the measured one is near zero.", "At Hf and Zn, a coarser mesh of k-points may change the gradient by up to a quarter, or by 0.04 × 10²¹ V/m² where it is small."]}, "run_times": {"this_property": ["Our DFT code, r²SCAN single point with electric field gradients (4 atoms, 14,400 k-points): 50 s on 4 vCPUs (Intel Xeon).", "Our DFT code, r²SCAN single point with electric field gradients on a coarser k-mesh as a check (4 atoms, 5,780 k-points): 38 s on 4 vCPUs (Intel Xeon).", "Our DFT code, r²SCAN single point (4 atoms, 3,136 k-points): 41 s on 4 vCPUs (Intel Xeon).", "Together these used 8.6 vCPU-minutes."]}}